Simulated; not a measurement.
{"fragment": "Ni(CH3CH(CH2)NC(CH3)NCH(CH3)CH3)", "formula": "NiC8H16N2", "face": "NiAl(110)", "about": "Part of a network of reactions for the thermal atomic layer deposition of NiAl on itself. The slab was cut from the crystal at rev-vdW-DF2's lattice (a = 2.881 Å), and is 6.2 Å thick, with its lowest 50% of atoms held and Al and Ni outermost. In rev-vdW-DF2 it had the lowest surface energy of 8 endings of 5 low-index faces that aren't polar, each in its smallest cell, at chemical potentials midway between those of the film's equilibria with its two neighbouring solids. In rev-vdW-DF2's tests of this slab with Cl, CO and an adatom, a finer k-mesh than the energies' moved an energy of adsorption by up to 0.02 eV (1.2%), a wider cell (where the site was the same) by 0.01 eV (1.1%), and more held layers by 0.04 eV (2.9%), where the percentages are of those energies' mean size.", "method": "Plane-wave PAW DFT. rev-vdW-DF2 made the structures and vibrations, from starts that learned potentials proposed, and r²SCAN+rVV10, optB88-vdW and RPBE are single points on those structures. optB88-vdW is close kin to rev-vdW-DF2, so their agreement shows little, and RPBE has no dispersion, so it binds large fragments too weakly. A star marks what is adsorbed. Each fragment is alone in its cell on a clean face, where a film that grows is crowded and rough. Energies are electronic, with no zero-point energy unless they say so. The slab is Al56Ni56, with its lowest 56 atoms held, in a cell of 1.64 nm² by 25 Å, with a dipole correction. Its k-mesh is 2×2 shifted for structures and 3×3 for energies, which are extrapolated from a Gaussian smearing of 0.2 eV. Each energy had a search for lower electronic states. rev-vdW-DF2's also tested for a magnet, and the other methods have spin only where it found one. Free molecules and solids were relaxed in rev-vdW-DF2 too, in cells and meshes of their own, and each method has one cutoff for them and the slab. Atoms count as bonded within 1.22 times the sum of their covalent radii plus 0.1 Å, and hollows of different stacking aren't told apart. Wavenumbers are with the slab held still, so by the reduced mass the stretch of a bond to one of its atoms is too low, by up to about half where that atom is much the lighter.", "search": "The learned potential PET-MAD relaxed 112 starts, which were made by docking it at random sites. It then tried 96 changes to the lowest. Another learned potential relaxed 144 more starts. DFT relaxed 4 of the proposed structures.", "known_errors": ["Against 9 binding energies of H, O and small molecules on Ru, Rh and Ir, derived from measurements, the mean absolute error was 0.33 eV (29% of the mean size) in rev-vdW-DF2, 0.49 (43%) in r²SCAN+rVV10, 0.33 (29%) in optB88-vdW and 0.29 (25%) in RPBE. In rev-vdW-DF2, all of them were too strong. RPBE's error is mostly that of NH₃ and two alkanes, which it binds too weakly or not at all. In rev-vdW-DF2, 7 differences between them of over 0.2 eV (0.61 on average) were 25% off, and 100% had the right sign. So rev-vdW-DF2 missed our pass mark (0.2 eV and 25%, with differences under 50% off and 85% right in sign). Trends between faces are barely tested. No measured case had a halogen, a precursor or a large ligand, or was on Mo or a compound.", "In all 26 whole reactions that were checked against tabulated enthalpies (of metal halides, carbonyls and RuO₄), all four methods put the way from the gaseous precursor to the film too far uphill, by a mean 1.6 to 1.9 eV a molecule (47% to 57% of the mean size). Their spread doesn't show this error, and how it's shared among the steps is unknown.", "A random 75 early fragments were searched again, about three times as hard and from another seed. In rev-vdW-DF2 that found a state over 0.1 eV lower (3% of a mean formation energy) in 6 of them, by at most 0.8 eV. The larger ones among them had had about 50 to 65 starts on PET-MAD, where later ones have 112."], "first_starts_that_became_something_else_on_PET-MAD": {"Ni(cyclo[CH(CH3)CH2N(C(CH3)(NCH(CH3)2))])*": 1, "NiH(CH3CH(CH3)NC(CH3)NCH(CH2)CH2)*": 1, "Ni(cyclo[C(CH3)N(CH(CH3)2)CH2CH(CH3)N])*": 1}, "formation_energy_eV": {"reaction": "Ni(solid) + 8 CH4(g) + 2 NH3(g) → Ni(CH3CH(CH2)NC(CH3)NCH(CH3)CH3)* + 11 H2(g)", "rev-vdW-DF2": 6.88, "r²SCAN+rVV10": 7.77, "optB88-vdW": 6.65, "RPBE": 10.02, "range": "3.37 eV, 43% of their mean size (1.12 eV without RPBE)", "signs": "agree"}, "in_rev-vdW-DF2": {"bonded": "Ni to 2 Al and 2 Ni; C to 1 Al and 1 Ni; N to 1 Al", "bonds_to_the_slab_Å": {"Ni1–Ni(s)": [2.27, 2.44], "Ni1–Al(s)": [2.35, 2.71], "C2–Al(s)": [2.11], "C2–Ni(s)": [2.25], "N11–Al(s)": [1.95]}, "own_bonds_Å": {"C2–C5": 1.54, "C5–C7": 1.53, "C5–N11": 1.48, "N11–C12": 1.36, "C12–C13": 1.52, "Ni1–N17": 1.88, "C12–N17": 1.33, "N17–C18": 1.49, "C18–C20": 1.53, "C18–C24": 1.53}, "bader_charge_e": -1.53, "bader_charges_e": {"Ni1": -0.23, "C2": -0.65, "C5": 0.35, "C7": 0.01, "N11": -1.32, "C12": 1.0, "C13": 0.02, "N17": -1.1, "C18": 0.34, "C20": 0.02, "C24": -0.01}, "work_function_eV": {"clean": 4.87, "with_it": 3.85}, "d_band_centre_of_the_bonded_atoms_when_clean_eV": -1.54, "largest_move_of_a_slab_atom_Å": 0.37, "poses_and_their_eV_above_it_on_the_structures_mesh": [["Ni to 2 Al and 2 Ni; C to 1 Al and 1 Ni; N to 1 Al", 0.0], ["Ni to 2 Al and 2 Ni; C to 1 Ni; N to 1 Al", 0.02], ["Ni to 2 Al and 2 Ni; C to 1 Al and 2 Ni; H to 1 Ni; N to 1 Al", 0.23]], "structure_Å": "Ni1 0.00 0.00 1.48; C2 2.39 5.09 1.74; H3 3.09 5.82 2.16; H4 1.43 5.71 1.70; C5 2.14 3.99 2.79; H6 1.69 4.51 3.65; C7 3.44 3.34 3.26; H8 3.24 2.60 4.06; H9 3.92 2.80 2.43; H10 4.14 4.09 3.64; N11 1.19 2.97 2.30; C12 0.47 2.30 3.23; C13 0.28 2.96 4.59; H14 -0.49 2.48 5.18; H15 -0.02 4.01 4.45; H16 1.21 2.96 5.17; N17 -0.07 1.10 3.00; C18 -0.96 0.46 3.99; H19 -0.56 0.62 5.00; C20 -2.38 1.02 3.90; H21 -2.81 0.82 2.91; H22 -3.03 0.56 4.66; H23 -2.40 2.12 4.04; C24 -0.96 -1.05 3.76; H25 -1.62 -1.55 4.48; H26 -1.35 -1.30 2.75; H27 0.05 -1.47 3.86; Al(s) -1.25 1.29 -0.03; Al(s) 1.14 -2.00 0.05; Ni(s) 1.36 0.50 -0.28; Ni(s) -1.27 -1.28 -0.17; Al(s) 3.52 4.58 0.04; Ni(s) 1.16 5.46 -0.11; Al(s) 1.13 2.84 0.35"}, "run_times": ["a search for a fragment's poses with the learned potential PET-MAD (139 atoms): 1,227 s on 16 vCPUs (AMD EPYC).", "relaxations with a learned potential, and not DFT (139 atoms): 40 s on one shared H100.", "rev-vdW-DF2 relaxation of a slab, 5 runs (112 to 139 atoms): 39 to 705 s each on 16 vCPUs (AMD EPYC).", "rev-vdW-DF2 single point on a slab, with a search for lower electronic states, 4 runs (112 to 139 atoms): 30 to 549 s each on 16 vCPUs (AMD EPYC).", "r²SCAN+rVV10 single point on a slab, with a search for lower electronic states, 2 runs (112 to 139 atoms): 181 to 291 s each on 16 vCPUs (AMD EPYC).", "optB88-vdW single point on a slab, with a search for lower electronic states, 2 runs (112 to 139 atoms): 49 to 100 s each on 16 vCPUs (AMD EPYC).", "RPBE single point on a slab, with a search for lower electronic states, 2 runs (112 to 139 atoms): 39 to 67 s each on 16 vCPUs (AMD EPYC).", "rev-vdW-DF2 force constants of an adsorbate by finite differences in the DFT code, 5 runs (139 atoms): 947 to 1,414 s each on 16 vCPUs (AMD EPYC)."]}